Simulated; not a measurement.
{"formula": "CuClF10", "space_group": "P2_1/c", "property": "band gap", "method": {"name": "HSE06, without phonons or spin–orbit coupling, but for the values that name the coupling", "program": "dft", "known_error": ""}, "notes": ["If this gap lies between the filled and the empty d levels of Cu, HSE06 may overstate it, since in pyrite it sets such levels over 1 eV farther apart than GW does (Zhang and Jiang, 2021, Front. Chem. 9, 747972).", "Coordinates of k are in the reciprocal axes of the conventional cell."], "values": {"band_gap_eV": 1.82, "gap_type": "indirect", "valence_top_at": "zone-boundary point k = (0.5, 0, 0)", "conduction_bottom_at": "Γ", "least_direct_gap_eV": 1.87, "least_direct_gap_at": "Γ", "band_gap_with_spin_orbit_eV": 1.81}, "structure": {"cell": {"a": 4.31, "b": 8.787, "c": 8.095, "beta": 97.46}, "sites": [["Cu", "2a", 0, 0, 0], ["Cl", "2d", 0.5, 0, 0.5], ["F", "4e", 0.0403, 0.1652, 0.8852], ["F", "4e", 0.2348, 0.5965, 0.3748], ["F", "4e", 0.2387, 0.0458, 0.3484], ["F", "4e", 0.2927, 0.6422, 0.0416], ["F", "4e", 0.331, 0.1045, 0.6235]], "relaxed_in": "r²SCAN+rVV10", "starting_structure": "a calculated one from the Materials Project"}, "ground_state": {"method": "r²SCAN+rVV10", "program": "dft", "energy_above_hull_meV_per_atom": 102, "band_gap_eV": 0.41, "magnetic_order": "none"}, "notes_on_the_results": {"notes": ["The gap with spin–orbit coupling is HSE06's, less the 0.01 eV that the coupling takes from the gap in r²SCAN on this structure."]}, "run_times": {"this_property": ["HSE06 single point with band energies (24 atoms, 63 k-points, bands at 8 k-points): 29 s on 16 vCPUs (AMD EPYC).", "r²SCAN single point (24 atoms, 45 k-points): 9 s on 4 vCPUs (AMD EPYC).", "r²SCAN single point (24 atoms, 120 k-points): 10 s on 16 vCPUs (AMD EPYC).", "r²SCAN single point with band energies, 2 runs (24 atoms, 84 k-points): 9 s (bands at 20 k-points) and 24 s (bands at 148 k-points) on 16 vCPUs (AMD EPYC).", "r²SCAN+SOC single point with band energies (24 atoms, 63 k-points, with a search for the band edges over many further k-points): 30 s on 16 vCPUs (Intel Xeon).", "Together these used 28 vCPU-minutes.", "Of these, the runs added for a study of the band edges with spin–orbit coupling (methods run: r²SCAN, r²SCAN+SOC) used 20 vCPU-minutes.", "A calculation may also rest on runs that weren't added for it."]}}